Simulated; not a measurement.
{"formula": "SrCu2Al2", "space_group": "P4/nmm", "property": "orbital make-up of the electronic states", "method": {"name": "r²SCAN, with Löwdin's projections of the states", "program": "our DFT code", "known_error": "In our tests on 61 crystals, our DFT code and VASP agreed within 0.05 eV on a centre and 1 point on a share nine times in ten, but another choice of orbitals often changes a share by 10 to 60% of itself, and typically moves a centre by 0.1 eV, or by 0.3 for an early metal's d and 0.7 for a metal's p."}, "notes": ["Our DFT code projects the states on free atoms' orbitals, made orthogonal by Löwdin's method, and our own script averages over energy, so counts and shares are approximate.", "A shell's centre is the mean energy of the middle 80% of its filled states, over all its element's atoms, and its marks are the means around their 10% and 90% points. Its count includes its share of the bonds, so a formally empty shell has one too.", "Energies are from the Fermi level, and states are counted down to −12 eV, or −17 for Al 3p. A shell may have gaps between its marks, so its centre is a mean and needn't be a level. Weight in a distant band can pull a mark far out, and the centre too.", "Densities of states are of both spins, and are converged to about 5%, except beside narrow peaks and in dips. Those at the Fermi level are averaged over about 0.1 eV, so beside a steep edge they take in its tail.", "The rest of the states lies in shells that aren't named, such as most elements' outer s, or in no orbital, as between the atoms. Most metals' empty p shells aren't projected on, so their neighbours' counts and shares take in part of that weight.", "The empty d shell of Sr is projected on for the shares, and not for the counts.", "The d shell of Sr is wide enough to take in part of the neighbours' states, so its weight at the Fermi level can be too high."], "caution": "The crystal's structure or ground state is in some doubt; see the notes after the results.", "structure": {"origin_choice": 2, "cell": {"a": 4.307, "c": 10.355}, "sites": [["Sr", "2c", 0.25, 0.25, 0.2464], ["Cu", "2a", 0.75, 0.25, 0], ["Cu", "2c", 0.25, 0.25, 0.6307], ["Al", "2b", 0.75, 0.25, 0.5], ["Al", "2c", 0.25, 0.25, 0.8845]], "relaxed_in": "r²SCAN", "starting_structure": "a calculated one from the Alexandria database"}, "values": {"filled_shells": {"Cu 3d": {"electrons_per_atom": 9.7, "centre_eV": -3.33, "lower_mark_eV": -3.9, "upper_mark_eV": -2.7}, "Al 3p": {"electrons_per_atom": 2.6, "centre_eV": -2.35, "lower_mark_eV": -5.7, "upper_mark_eV": -0.3}}, "states_at_the_fermi_level_per_eV_per_atom": 0.49, "mean_states_per_eV_per_atom_in_ranges_from_the_fermi_level": {"−1.5 to 0 eV": 0.47, "−0.3 to 0 eV": 0.53, "0 to 0.3 eV": 0.46, "0 to 1.5 eV": 0.38}, "shares_at_the_fermi_level_percent": {"Al 3p": 52, "Sr 4d": 25, "Cu 3d": 9, "the rest": 14}, "states_at_the_fermi_level_per_eV_per_atom_of_its_element": {"Sr 4d": 0.62, "Cu 3d": 0.1, "Al 3p": 0.63}}, "ground_state": {"method": "r²SCAN", "program": "our DFT code", "energy_above_hull_meV_per_atom": 83, "magnetic_order": "none"}, "notes_on_the_results": {"notes": ["Within 1.5 eV of the Fermi level the density of states, per eV and atom and averaged over about 0.1 eV, is highest (0.58) at −0.30 eV. Within 1.5 eV of the Fermi level it is lowest (0.28) at the upper end of that range.", "The remaining notes are on the crystal's structure and ground state.", "Another structure of this formula, one from OQMD in space group I4/mmm, lies 14 meV per atom below the crystal."]}, "run_times": {"this_property": ["Our DFT code, r²SCAN single point with density of states, 2 runs (10 atoms, 256 k-points, 1,575-point k-mesh for the density of states): 19 to 23 s each on 16 vCPUs (Intel Xeon).", "Of these, the runs added for the analysis of the shells (methods run: r²SCAN) used 6.1 vCPU-minutes.", "Of these, the runs added for the analysis of the Fermi level (methods run: r²SCAN) used 5.1 vCPU-minutes.", "A calculation may also rest on runs that weren't added for it."]}}